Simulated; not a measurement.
{"defect": "a dangling bond on Si, backed by three Si", "passivant": "H", "place": "0.7 Å into the Si from interface 1, the upper (001) face of Si under HfSiO₄", "stack": "HfSiO₄ on Si(001)", "series": ["one dangling bond's passivants (at H114, a dangling bond on Si, backed by three Si) in a stack of HfSiO₄ on Si(001), by the passivant", "H on the dangling bonds in a stack of HfSiO₄ on Si(001)"], "model": "The clean cell has 234 atoms and is 10.9 × 10.9 Å in the plane. It repeats 17 Å of Si and 16 Å of amorphous HfSiO₄, with no vacuum. The cell is a periodic stack of 17 Å of Si(001), at its own r²SCAN lattice in the plane, and 16 Å of amorphous HfSiO₄, of about 5.5 g/cm³. The channel's two faces have 24 Si–O and 4 Si–H bonds, and 2 Si–Si between their own atoms. The film has just enough oxygen to close every shell. The learned potentials NEP89 and PET-MAD melted the film and cooled it over about 160 ps, with restraints that kept the faces' chosen bonds, the layers and a small dipole, and kept it from crystallising. It was chosen from several such quenches for a clean gap and a weak field in the channel, in r²SCAN. r²SCAN made and undid 24 defects in it, to let it settle, and relaxed its atoms and its period. A real interface has many local structures, and this is only one model.", "method": "Plane-wave PAW DFT in our DFT code, with waves that fade out about a cutoff of 510 eV and end at 561, the one k-point (¼, ¼, ¼) and 0.01 eV of Gaussian smearing. The meta-GGA r²SCAN and the screened hybrid HSE06 each relaxed all the atoms, at a fixed lattice. The learned potential PET-MAD, which knows no charge, relaxed 11 starts of the bare defect and 13 with the passivant, and proposed their forms. Rough neutral single points, and then the relaxed states' orbitals, suggested which charges could be stable with the Fermi level between about -1.6 and 2.7 eV on HSE06's scale below. No charge past ±4 was tried, nor past ±2 in a cell that differs from the clean one only by an O atom or an added H. r²SCAN relaxed the likeliest forms, and any that were built by rule, with the charge +1, 0 or −1 when bare and 0 with the passivant. In each charge that the passivated one held, it also relaxed any new form among the lowest two that another learned potential found from those forms and 32 or more distortions. HSE06 relaxed the lowest of them, and further starts. Each charge's lowest state was then solved again with a free spin and a search for lower electronic states. A charge counts only if it stays at the defect, and its periodic images are removed by this study's own solution of Komsa and Pasquarello's model for layered dielectrics. The single points are only of the charges that HSE06 holds. So small a cell can't show a shallow level. A layer's band edges are calculated apart, in the same functional on a k-mesh, and lined up by the potential at its inner atoms. They are the bulk material's, and lack a thin layer's confinement, though a monolayer's are those of the lone sheet. A crystal's have r²SCAN's shift from spin–orbit coupling, which nothing else has, and a glass's lie in the tails of its bands. No energy has vibrations or temperature.", "known_errors": "Against 10 measured activation energies of H₂'s reaction with dangling bonds and of the H's loss, with zero-point terms, HSE06 was 0.35 eV off on average (16% of their size). That missed our marks, but beat predicting no change between like cases. The others' mean misses were: HISS 0.36 eV (17%), r²SCAN 0.39 eV (18%). At the Si and Ge of a channel, its barriers counted from H₂ in the gas were on average 0.33 eV too low (21%), and its energies to free an H atom 0.48 eV too high (18%). Some of the measured barriers count from H₂ dissolved in the oxide, which could move that first error by 0.1 eV (6%) either way. Those are all in Si, SiGe, SiC or SiO₂, and no other material's, passivant's or step's energy was checked. r²SCAN's anharmonic X–H stretches were on average 2.6% from 12 measured ones, some of them on free surfaces. That failed our check, as it did no better between like cases than predicting no change. Against 10 measured levels of dangling bonds at Si and SiC under SiO₂, HSE06 was 0.58 eV off on average (28% of the gap). That failed our check, as it did no better between like cases than predicting no change. On Si its +1/0 levels were on average 0.31 eV too low (28%), and its 0/−1 levels 0.13 eV too high (12%). On SiC those of a C adatom over a second-layer C, which may not be the measured centre, were 2.01 eV too high (62%). Against 46 measured levels of main-group defects in bulk crystals, placed in the middle of such stacks' channels, HSE06 gave a value for 43, and was 0.13 eV off on average (7% of the gap). That missed our marks, but beat predicting no change between like cases. Against 24 measured levels of transition metals placed likewise, HSE06 was 0.18 eV off on average (13% of the gap). That passed our check. Against 9 measured levels in insulators, which are less surely assigned, HSE06 gave a value for 7, and was 0.54 eV off on average (8% of the insulator's calculated gap), mostly too low. That missed our marks, but beat predicting no change between like cases. Against 36 measured valence offsets at insulators, HSE06 was 0.73 eV off on average (36% of their size), mostly too low. That missed our marks, but beat predicting no change between like cases. HSE06's isotropic hyperfine couplings were a median of 22% from 9 measured ones. That missed our marks, but beat predicting no change between like cases. A 4×4 k-mesh moved r²SCAN's formation energies of seven defects by up to 0.03 eV (about 1%) in a stack on Si that is 12 Å wide, and a Si vacancy's by 0.18 eV (about 5%) in one of 11 Å. The search for forms had one round unless the method says two, and it can miss a lower one, above all in a glass. After one round, a harder search put some charge over 0.1 eV lower in r²SCAN in 18 of 70 random defects, by 0.55 eV on average (19% of those formation energies) and up to 1.3. After two, a third round did so in 8 of 50 others, by 0.47 eV on average (23% of those formation energies) and up to 1.0. A state with fewer than two unpaired electrons had our DFT code's light search for lower electronic states, and its standard one lowered none of 180 such states. In 139 defects, VASP's r²SCAN levels on the same structures differed by 0.02 eV on average (0.8% of the first layer's HSE06 gap). In 73 cases drawn at random, a wider search from another seed found a passivated form over 0.1 eV lower in r²SCAN for 21, by up to 3.44 eV (74% of its binding energy). In 69 cases, VASP's r²SCAN binding energy on the same structures differed by 0.03 eV on average (0.5%).", "notes": ["The passivated site is the clean stack's own, which was built round this H.", "In each charge the search preferred forms in which the passivant stays as a cap on that atom. One with other bonds can be lower.", "The lone interstitial: In HSE06's charge +1 it brings the new bonds Si44–H235 and Si55–H235. In HSE06's charge −1 it brings the new bond Si44–H235.", "With the passivant: No other charge was run, as no form had an orbital at the defect that could take one in that range. This cell can't show a shallow level.", "With the passivant: The defect may have further levels in its own layer's wider gap, since a charge whose orbital lies in the bands of Si can't be kept on it here."], "conventions": "Edges, levels and orbitals count from each functional's own valence edge of Si, where that layer comes nearest to the bare defect, though a lone interstitial inside that layer counts from the edge at its own place. A built-in field makes that edge vary with depth, which moves any energy that changes the charge. A binding energy is what it takes to remove the passivant, and a reaction energy is negative where passivation gives energy off. An energy at an edge or at mid-gap has the Fermi level there in Si, and each defect in its lowest held charge. Atoms keep their numbers in the clean stack, added ones follow those, and z runs across the layers. Each near atom is at its periodic image nearest the defect, so a bond may cross the cell's edge. An IAO charge is an atom's charge in our DFT code's intrinsic atomic orbitals.", "band_edges_eV": {"HSE06": {"Si": {"valence": 0.0, "conduction": 1.13}, "amorphous HfSiO₄": {"valence": -2.76, "conduction": 3.14}}, "HISS": {"Si": {"valence": 0.0, "conduction": 1.41}, "amorphous HfSiO₄": {"valence": -3.17, "conduction": 3.57}}, "TASK": {"Si": {"valence": 0.0, "conduction": 1.0}, "amorphous HfSiO₄": {"valence": -2.51, "conduction": 3.2}}, "r²SCAN": {"Si": {"valence": 0.0, "conduction": 0.76}, "amorphous HfSiO₄": {"valence": -2.22, "conduction": 2.53}}, "G₀W₀ from HSE06, in the bulk crystal, on HSE06's scale, with no like correction to the defect's levels": {"known_error": "G₀W₀'s edges aren't shown to be better than the hybrids'. It has no vertex terms or vibrations, its gap of Si is 1.41 eV, or 26% over the 1.12 measured at room temperature, and a start from r²SCAN made seven crystals' gaps 6 to 15% narrower.", "Si": {"valence": -0.55, "conduction": 0.86}}}, "binding_energy_eV": {"against a free H atom": {"with both in charge 0": {"HSE06": 3.42, "HISS": 3.48, "r²SCAN": 3.43}, "at the valence edge": {"HSE06": 3.31, "HISS": 3.24, "r²SCAN": 3.43}, "at mid-gap": {"HSE06": 3.42, "HISS": 3.48, "r²SCAN": 3.43}, "at the conduction edge": {"HSE06": 3.22, "HISS": 3.37, "r²SCAN": 3.34}}, "against interstitial H, as found at one place 7.9 Å into the Si": {"at the valence edge, where HSE06 gives that the charge +1": {"HSE06": 1.91, "r²SCAN": 2.16}, "at mid-gap, where HSE06 gives that the charge +1": {"HSE06": 2.59, "r²SCAN": 2.54}, "at the conduction edge, where HSE06 gives that the charge −1": {"HSE06": 2.26, "r²SCAN": 2.42}}}, "reaction_energy_at_mid-gap_eV": {"exchanging atoms with H₂ molecules": {"HSE06": -1.15, "HISS": -1.22, "r²SCAN": -1.09}}, "effect on the gap of Si": {"bare, it has a deep level in the gap; with the passivant, it is neutral across the gap": ["HSE06", "HISS", "r²SCAN"]}, "lowest_held_charges_as_the_Fermi_level_rises_through_that_gap": {"bare": {"HSE06": ["+1", "0", "−1"], "HISS": ["+1", "0", "−1"], "TASK": ["0", "−1"], "r²SCAN": ["0", "−1"]}, "passivated": {"HSE06": ["0"], "HISS": ["0"], "r²SCAN": ["0"]}}, "charge_transition_levels_eV": {"bare": {"+1/0": {"HSE06": 0.11, "HISS": 0.24, "TASK": -0.21, "r²SCAN": -0.16}, "0/−1": {"HSE06": 0.93, "HISS": 1.3, "TASK": 0.73, "r²SCAN": 0.67}}, "passivated": "No deep level was found."}, "agreement_of_the_functionals": {"spread_of_the_binding_energy_at_mid-gap": "0.06 eV, or 2% of HSE06's binding energy", "all_give_the_reaction_with_the_elements_one_sign": true, "all_give_one_effect_on_the_gap": true}, "bare_at_mid-gap_in_HSE06": [{"charge": "0", "net_spin_moment_mu_B": 1, "atoms": [{"atom": "Si103", "bonds_angstrom": {"Si92": 2.32, "Si93": 2.329, "Si104": 2.368}, "bond_angles_degrees": [108.1, 108.4, 116.0], "iao_charge": -0.03, "iao_charge_in_the_clean_stack": 0.06}], "largest_move_of_a_host_atom_angstrom": {"within 5 Å": 0.08, "beyond": 0.04}, "hirshfeld_spins": {"Si103": 0.57}, "hyperfine_couplings_MHz": [{"atom": "Si103", "isotope": "Si-29", "isotropic": -287.6, "principal_values": [-425.4, -218.8, -218.5]}, {"atom": "Si88", "isotope": "Si-29", "isotropic": -56.4, "principal_values": [-62.0, -54.7, -52.6]}, {"atom": "Si87", "isotope": "Si-29", "isotropic": -49.5, "principal_values": [-55.0, -47.9, -45.7]}, {"atom": "Si104", "isotope": "Si-29", "isotropic": -8.0, "principal_values": [-15.1, -5.4, -3.5]}], "localised_orbitals": [{"eV": -0.22, "spin": "up", "filling": 1.0, "share_on_the_near_atoms": 0.49, "largest_shares": {"Si103": 0.24, "Si88": 0.04}}, {"eV": 1.25, "spin": "down", "filling": 0.0, "share_on_the_near_atoms": 0.67, "largest_shares": {"Si103": 0.34}}], "included_correction_for_periodic_images_eV": 0.0}], "passivated_in_HSE06": [{"charge": "0", "net_spin_moment_mu_B": 0, "atoms": [{"atom": "Si103", "bonds_angstrom": {"H114": 1.483, "Si92": 2.338, "Si93": 2.343, "Si104": 2.385}, "bond_angles_degrees": [106.1, 106.2, 106.4, 111.8, 111.8, 113.9], "iao_charge": 0.06, "iao_charge_in_the_clean_stack": 0.06}, {"atom": "H114", "bonds_angstrom": {"Si103": 1.483}, "iao_charge": -0.05, "iao_charge_in_the_clean_stack": -0.05}], "distances_across_the_defect_angstrom": {"Si103–H114": 1.48}, "largest_move_of_a_host_atom_angstrom": {"within 5 Å": 0.0, "beyond": 0.0}, "included_correction_for_periodic_images_eV": 0.0, "near_atoms_angstrom": {"Si103": [0.19, 0.18, -0.69], "H114": [-0.19, -0.18, 0.69], "Si104": [1.89, 1.85, -0.51], "Si92": [-1.58, 1.18, -1.85], "Si93": [1.17, -1.62, -1.82], "O115": [2.2, 1.84, 1.1], "O135": [-1.1, -0.64, 2.87], "O209": [-1.29, 2.04, 2.69], "Si127": [-1.92, 0.68, 3.34], "Si100": [-2.7, 2.83, -0.58], "Si102": [2.92, -2.73, -0.6], "Si87": [-0.27, 2.55, -3.26], "Si88": [2.42, -0.3, -3.36], "O109": [-3.09, -2.73, 0.97], "Si96": [3.65, 1.13, -1.97], "Si95": [1.08, 3.79, -1.71], "O215": [-0.35, -3.24, 2.84], "Si85": [-0.28, -2.95, -3.16], "Si191": [-1.19, -2.07, 3.62]}}], "hydrogen's_vibrations_in_r²SCAN": {"charge": "0", "stretches_with_only_that_bond's_atoms_moving_per_cm": [{"bond": "Si103–H114", "length_angstrom": 1.484, "with_H": {"harmonic": 2224, "anharmonic_fundamental": 2161}, "with_D": {"harmonic": 1600, "anharmonic_fundamental": 1567}}], "harmonic_modes_of_its_H_with_all_other_atoms_held_per_cm": [582, 618, 2189], "their_zero_point_energy_eV": {"H": 0.21, "D": 0.149}}, "run_times": ["r²SCAN relaxation in our DFT code, 39 runs (233 to 235 atoms): 93 to 1,264 s each on 16 vCPUs (AMD EPYC, AMD EPYC 9755, Intel Xeon, Intel Xeon 6975P-C, Intel Xeon Platinum 8259CL).", "search of the defect's forms with the learned potential PET-MAD, 4 runs (233 to 235 atoms): 216 to 393 s each on 16 vCPUs (AMD EPYC).", "r²SCAN single point with a search for lower states in our DFT code, 10 runs (233 to 235 atoms): 191 to 1,253 s each on 16 vCPUs (AMD EPYC, AMD EPYC 9755, Intel Xeon, Intel Xeon 6975P-C).", "r²SCAN rough single points on the proposed forms in our DFT code, 6 runs (233 to 235 atoms): 106 to 202 s each on 16 vCPUs (AMD EPYC, AMD EPYC 9755, Intel Xeon).", "HSE06 relaxation in our DFT code, 5 runs (234 to 235 atoms): 419 to 1,246 s each on 16 vCPUs (AMD EPYC, AMD EPYC 9755, Intel Xeon).", "HSE06 single point with a search for lower states in our DFT code, 4 runs (233 to 234 atoms): 41 to 55 s each on one H200.", "HSE06 relaxation in our DFT code, 3 runs (233 atoms): 15 to 24 s each on one H200.", "HISS single point with a search for lower states in our DFT code, 3 runs (233 atoms): 66 to 104 s each on one H200.", "HISS single point with a search for lower states in our DFT code (234 atoms): 94 s on one H100.", "TASK single point with a search for lower states in our DFT code, 4 runs (233 to 234 atoms): 209 to 631 s each on 16 vCPUs (AMD EPYC, Intel Xeon).", "relaxations with a learned potential, and not DFT, 7 runs (234 to 235 atoms): 5 to 11 s each on one shared H100.", "HSE06 single point with a search for lower states in our DFT code, 4 runs (234 to 235 atoms): 846 to 2,137 s each on 32 vCPUs (AMD EPYC, Intel Xeon).", "HISS single point with a search for lower states in our DFT code (234 atoms): 1,960 s on 32 vCPUs (Intel Xeon).", "r²SCAN displacements of hydrogen in our DFT code (234 atoms): 695 s on 16 vCPUs (AMD EPYC 9755)."]}